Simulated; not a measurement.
{"formula": "NdAlO3", "space_group": "R-3c", "property": "the electronic and static permittivities, Born charges and optical vibrations at Γ", "method": {"name": "the dielectric response, starting from the crystal as relaxed in B3LYP", "program": "our DFT code", "run_in": "B3LYP", "as_run": ["Our DFT code calculated the response to a field and the vibrations at Γ by perturbation theory in B3LYP, for the relaxed crystal."], "by_quantity": ["birefringence: B3LYP, of the electrons alone, at long wavelengths; in size", "refractive index: B3LYP, of the electrons alone, at long wavelengths"], "in_general": "Perturbation theory gives the electronic permittivity and, except in most magnets, the Born charges. Where it can't take the ground state's functional, another stands in. Harmonic vibrations give the ions' part. Against measurements, r²SCAN's electronic permittivity was typically 5% off (HSE06's 2%), at worst 31% high or 66% low, and the top frequency 3%. Across 120 crystals, r²SCAN's static permittivity was typically 4% off below 20, and 21% above. Our DFT code gives the electrons' response and force constants. A repeat uses VASP. Our own scripts take slopes where runs give only forces or Berry phases, impose symmetry and sum rules, find the modes, and apply Gonze and Lee's formulas.", "caveats": ["Our PAW files hold the 4f electrons of Nd in the core, as those of a trivalent ion, so its 4f moments and levels are left out unless a method treats that shell by name."]}, "notes": ["Our DFT code calculated the response to a field and the vibrations at Γ by perturbation theory in B3LYP, for the relaxed crystal."], "values": {"electronic_permittivity": 4.02, "static_permittivity": 26.2, "refractive_index": 2.004, "birefringence": 0.027, "lowest_optical_vibration_at_Γ_in_cm⁻¹": 52, "highest_vibration_at_Γ_without_the_longitudinal_shift_in_cm⁻¹": 754, "highest_vibration_at_Γ_with_the_longitudinal_shift_in_cm⁻¹": 754}, "structure": {"cell": {"a": 5.377, "c": 13.004}, "sites": [["Nd", "6a", 0, 0, 0.25], ["Al", "6b", 0, 0, 0], ["O", "18e", 0.4479, 0, 0.25]], "relaxed_in": "B3LYP", "starting_structure": "a calculated one from the Materials Project"}, "notes_on_the_results": {"notes": ["Electronic permittivity ε∞, with the ions held: 4.05 in the plane of a and b and 3.94 along c, with a mean of 4.02. Well below the gap and above the vibrations, the mean gives a refractive index of 2.004, and the birefringence is 0.027, with the lower index for a field along c.", "Born charges in e, as means over directions: Nd +4.15, Al +3.00, O −2.38.", "Static permittivity, with the ions free and the cell held: 20.7 in the plane of a and b and 37.0 along c, with a mean of 26.2. Of the 22.1 that the ions add to the mean, 9.61 comes from the vibration at 133 cm⁻¹ (kinetic energy 57% O, 33% Nd and 11% Al), 7.47 from that at 193 cm⁻¹ (56% O, 30% Nd and 14% Al) and 3.42 from that at 421 cm⁻¹ (65% Al and 35% O). The polar vibrations' mean frequency, weighted by what each adds and taken over inverse squares, is 169 cm⁻¹.", "Optical vibrations at Γ, without the longitudinal shift, run from 52 to 754 cm⁻¹, and number 27. The lowest one's kinetic energy is 80% O and 20% Nd, and the highest one's 100% O. With the field that a long polar wave brings, the polar vibrations reach 727 cm⁻¹ at most, so the highest frequency is still the 754 of one that isn't polar."]}, "run_times": {"this_calculation": ["Our DFT code, B3LYP DFPT Γ-point phonons with their ground state (10 atoms, 108 k-points): 4.5 min on 16 vCPUs (AMD EPYC).", "Our DFT code, B3LYP single point (10 atoms, 3×3×3 k-mesh): 14 s on 16 vCPUs (AMD EPYC).", "Our DFT code, B3LYP DFPT permittivity and Born charges with their ground state, 2 runs (10 atoms): 51 s (3×3×3 k-mesh) and 74 s (108 k-points) on 16 vCPUs (AMD EPYC).", "Together these used 1.8 vCPU-hours."]}}